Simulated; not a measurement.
{"material": "amorphous SiO₂/largely crystalline HfO₂ with an oxide layer of 75% Ta and 25% Lu", "family": "dipole layers between amorphous silica and largely crystalline hafnia", "design": {"dopant": "Lu", "codopant": "Ta", "share": 75}, "added_cations_1e14_per_cm2": {"Lu": 1.81, "Ta": 5.44}, "method": "Learned potentials made this structure. NEP89 quenched the two films, and PET-MAD relaxed them, and then, with every mass set to 25 u, melted the middle of the stack at 5000 K, held it at 3200 K for 4.5 ps, cooled it to 1400 K in 9 ps and then to 100 K, and relaxed it. r²SCAN at 500 eV (PAW, Γ point, dipole correction) then relaxed it for up to 12 steps, towards 0.12 eV/Å. Atoms tagged 0 stayed where the potentials put them, and those tagged 2 moved as one body. The undoped stacks' and crystalline oxides' values were calculated beforehand in the DFT code, with the same PAW files. A threshold shift is the vacuum step of a blank, which is the same stack with a layer of HfO₂, less this stack's.", "check_against_measurements": "This method missed its check: for six elements, differences between mean shifts were 0.32 V off, where 0.25 was allowed and predicting no change gives 0.44. That supports a large change's direction, and not its size. The other quantities are unchecked. No measured shift was compared for Lu.", "limits": "There is no silicon channel, gate metal or fixed charge, and the layer was put at the interface by hand. The potentials have no explicit long-range electrostatics. PET-MAD's energies favour large dipoles more than r²SCAN's do, so it probably exaggerates differences between layers. The slab's free faces can set its gap. The melt's height is fixed by an assumed volume for each oxide, which the added thickness mostly repeats.", "note": "This is one small glass. Its step scatters from glass to glass by 0.6 to 1.2 V, depending on the layer, so only the mean of many is a prediction. A state's shares are as the DFT code divides it among the atoms, and another division would give other shares.", "zero_of_the_shifts": "The blank only adds HfO₂ to HfO₂, which should shift nothing, yet its vacuum step lies 0.26 ± 0.05 V from that of the stack with no layer, for an unknown cause. So the zero of these shifts is unsure by about that much, and those from the blank were mostly more negative than the measured ones.", "threshold_shift_of_all_cells_V": {"mean": 0.035, "standard_error": 0.078, "cells": 127, "mean_from_the_stack_with_no_layer": 0.296}, "r2SCAN": {"vacuum_step_hafnia_less_silica_eV": -1.114, "slab_gap_eV": 3.842, "highest_filled_state_shares": {"Si": 0.0, "O": 0.93, "Hf": 0.04, "Lu": 0.02, "Ta": 0.0}, "lowest_empty_state_shares": {"Si": 0.03, "O": 0.35, "Hf": 0.01, "Lu": 0.0, "Ta": 0.6}, "threshold_shift_V": -0.819, "largest_force_left_eV_per_angstrom": 0.071, "dopants": {"Lu": {"effective_coordination_number": 5.2, "oxygen_bond_angstrom": 2.191, "share_of_its_oxygens_on_Si": 0.3, "share_of_its_oxygens_on_Hf": 0.7}, "Ta": {"effective_coordination_number": 4.88, "oxygen_bond_angstrom": 1.93, "share_of_its_oxygens_on_Si": 0.33, "share_of_its_oxygens_on_Hf": 0.56}}, "Si_O_Si_bridges": 40, "oxygens_on_one_Si": 16, "O_O_bonds": 0}, "structure_from_the_learned_potentials": {"cell_angstrom": [10.5, 10.5, 30.0], "elements": "Si O O O O Si Si O O O Si O Si O O Si Si O Si Si O O O O O O O Si O O Si O O O O O O O Si O Si Si O O Si O Si O O O O Si O O O O Si O O O Si O O Si O O Si O O Si Si Si O Hf Hf O O O O O O O O Hf O Hf O O O O O Hf O Hf O Hf O O O O O Hf Hf O O Hf Hf O O O O O Hf Hf O O O O Hf Hf O O O O Hf Hf O O O O Hf Hf O O Hf Hf O Hf Hf O O O Hf O O O Lu Ta O O Lu O O O Ta O O O O O O O O Ta Ta Ta O O Ta O", "tags": "00000101101101110010101010110010110000110110010101101101111000011010010022122212111111222121212112212111221211122211112212211211122222211221221111111111111111111111111111", "positions_angstrom": [[2.89, 8.423, 6.009], [7.888, 6.806, 6.358], [8.286, 2.009, 7.336], [9.665, 8.575, 5.861], [4.387, 8.602, 5.434], [1.375, 5.617, 11.831], [6.776, 9.222, 8.891], [4.224, 3.61, 9.862], [0.943, 4.558, 12.978], [8.072, 8.752, 8.027], [0.147, 8.819, 10.786], [0.115, 5.678, 10.81], [1.938, 3.24, 7.076], [7.583, 0.104, 9.496], [8.538, 1.93, 15.202], [9.321, 6.236, 10.016], [1.843, 8.073, 8.55], [3.144, 2.26, 6.597], [7.265, 5.592, 12.251], [1.388, 6.0, 6.551], [5.49, 1.776, 10.918], [4.971, 0.527, 5.844], [0.314, 8.733, 12.383], [1.742, 9.541, 5.652], [8.035, 5.826, 10.861], [8.966, 5.626, 8.546], [9.585, 7.829, 10.063], [9.75, 0.808, 15.063], [0.643, 9.047, 8.009], [0.4, 2.81, 6.772], [9.057, 0.786, 9.86], [2.182, 4.626, 6.314], [5.798, 9.601, 12.189], [9.411, 3.151, 12.899], [7.006, 9.18, 5.599], [5.868, 2.868, 6.288], [1.496, 6.551, 8.083], [10.315, 5.756, 6.254], [3.311, 9.921, 14.791], [6.36, 8.27, 10.098], [8.16, 8.385, 6.433], [8.09, 2.64, 12.11], [8.621, 2.15, 10.655], [10.125, 0.452, 6.382], [8.85, 5.644, 6.922], [4.215, 8.923, 15.731], [0.329, 9.528, 6.471], [1.647, 8.401, 10.138], [4.987, 1.571, 8.348], [7.043, 3.935, 12.234], [1.958, 6.86, 12.671], [9.874, 1.693, 7.353], [9.988, 10.286, 10.706], [7.974, 8.362, 12.418], [2.157, 7.042, 5.574], [6.029, 6.691, 12.158], [6.532, 8.218, 11.733], [2.544, 5.079, 10.866], [8.097, 5.893, 13.612], [5.635, 9.435, 7.764], [4.702, 1.822, 6.755], [6.578, 3.609, 8.65], [3.113, 8.473, 7.626], [1.127, 7.95, 13.548], [1.863, 2.578, 11.14], [1.97, 3.516, 8.661], [2.638, 3.658, 10.118], [10.328, 1.296, 8.838], [8.047, 4.34, 6.458], [5.441, 2.646, 9.478], [7.188, 3.207, 7.18], [5.518, 9.542, 6.151], [3.534, 2.062, 22.738], [0.033, 0.591, 24.131], [3.112, 7.848, 17.177], [7.029, 2.061, 22.743], [5.279, 4.549, 24.508], [5.284, 6.99, 24.559], [0.257, 3.404, 18.814], [5.285, 9.798, 24.504], [10.092, 8.393, 18.808], [5.156, 3.335, 20.949], [7.288, 8.592, 18.727], [3.45, 5.006, 20.528], [5.182, 2.046, 14.245], [0.247, 4.832, 20.453], [0.03, 4.589, 22.551], [0.028, 7.312, 22.746], [0.039, 9.84, 22.547], [5.6, 0.604, 19.928], [1.786, 9.795, 24.502], [6.845, 4.774, 20.341], [3.531, 4.59, 22.553], [4.744, 2.367, 19.191], [0.032, 2.064, 22.745], [6.993, 9.74, 20.412], [1.864, 9.057, 20.783], [3.532, 7.31, 22.749], [8.78, 4.549, 24.507], [2.109, 3.033, 16.773], [7.036, 7.308, 22.74], [1.742, 0.775, 17.472], [6.969, 1.918, 16.548], [8.74, 0.498, 20.421], [1.786, 1.737, 24.555], [3.534, 0.591, 24.13], [6.167, 8.6, 16.979], [8.778, 6.993, 24.566], [6.462, 0.015, 16.527], [5.331, 8.738, 20.978], [10.172, 5.775, 18.551], [3.538, 9.835, 22.548], [7.032, 5.842, 24.135], [8.78, 3.179, 23.034], [2.061, 8.928, 14.422], [8.788, 5.879, 20.712], [7.427, 7.752, 15.776], [1.805, 3.563, 20.976], [7.031, 0.593, 24.134], [8.781, 8.429, 23.031], [1.845, 9.355, 17.402], [1.779, 4.545, 24.507], [8.786, 9.802, 24.499], [5.262, 5.893, 20.445], [8.654, 8.028, 14.266], [1.781, 8.426, 23.031], [8.725, 8.463, 20.894], [8.324, 1.832, 18.015], [4.201, 4.476, 15.557], [5.28, 1.742, 24.561], [5.281, 3.181, 23.033], [5.285, 8.427, 23.032], [1.776, 6.987, 24.561], [7.032, 9.838, 22.55], [0.027, 5.841, 24.137], [3.721, 9.805, 20.235], [3.162, 0.986, 19.096], [1.782, 3.179, 23.031], [3.529, 5.84, 24.138], [0.084, 0.944, 16.426], [8.78, 1.742, 24.56], [7.033, 4.586, 22.552], [10.469, 9.58, 20.306], [0.45, 0.766, 19.234], [7.326, 5.926, 18.574], [7.328, 1.369, 12.797], [5.556, 4.914, 17.278], [0.993, 4.582, 17.316], [2.942, 0.712, 15.74], [2.511, 2.712, 13.911], [8.657, 4.174, 14.786], [1.785, 6.06, 20.297], [6.451, 3.474, 18.795], [3.881, 0.03, 13.411], [8.772, 7.034, 19.195], [8.879, 3.272, 20.751], [10.494, 7.288, 14.476], [7.013, 3.933, 16.023], [4.964, 6.919, 17.088], [4.927, 2.324, 17.032], [10.333, 4.557, 15.949], [2.078, 6.08, 17.122], [4.107, 8.74, 18.645], [3.75, 2.754, 15.446], [1.008, 2.676, 12.863], [9.439, 1.996, 19.422], [0.264, 1.197, 13.805], [9.142, 9.86, 14.779], [5.474, 0.918, 12.643], [3.754, 4.129, 18.763]]}, "structure_after_r2SCAN": {"cell_angstrom": [10.5, 10.5, 30.0], "elements": "Si O O O O Si Si O O O Si O Si O O Si Si O Si Si O O O O O O O Si O O Si O O O O O O O Si O Si Si O O Si O Si O O O O Si O O O O Si O O O Si O O Si O O Si O O Si Si Si O Hf Hf O O O O O O O O Hf O Hf O O O O O Hf O Hf O Hf O O O O O Hf Hf O O Hf Hf O O O O O Hf Hf O O O O Hf Hf O O O O Hf Hf O O O O Hf Hf O O Hf Hf O Hf Hf O O O Hf O O O Lu Ta O O Lu O O O Ta O O O O O O O O Ta Ta Ta O O Ta O", "tags": "00000101101101110010101010110010110000110110010101101101111000011010010022122212111111222121212112212111221211122211112212211211122222211221221111111111111111111111111111", "positions_angstrom": [[2.89, 8.423, 6.009], [7.888, 6.806, 6.358], [8.286, 2.009, 7.336], [9.665, 8.575, 5.861], [4.387, 8.602, 5.434], [1.443, 5.588, 11.789], [6.776, 9.222, 8.891], [4.274, 3.601, 9.845], [1.05, 4.528, 12.942], [8.072, 8.752, 8.027], [0.163, 8.802, 10.786], [0.156, 5.658, 10.806], [1.938, 3.24, 7.076], [7.591, 0.09, 9.497], [8.861, 1.866, 15.176], [9.361, 6.213, 10.009], [1.843, 8.073, 8.55], [3.144, 2.26, 6.597], [7.385, 5.537, 12.261], [1.388, 6.0, 6.551], [5.606, 1.76, 10.866], [4.971, 0.527, 5.844], [0.356, 8.667, 12.385], [1.742, 9.541, 5.652], [8.078, 5.77, 10.834], [8.966, 5.626, 8.546], [9.628, 7.803, 10.036], [10.029, 0.716, 14.992], [0.643, 9.047, 8.009], [0.4, 2.81, 6.772], [9.071, 0.767, 9.85], [2.182, 4.626, 6.314], [5.94, 9.495, 12.271], [9.58, 3.043, 12.802], [7.006, 9.18, 5.599], [5.868, 2.868, 6.288], [1.496, 6.551, 8.083], [10.315, 5.756, 6.254], [3.526, 9.846, 14.598], [6.382, 8.25, 10.097], [8.16, 8.385, 6.433], [8.21, 2.584, 12.07], [8.637, 2.169, 10.563], [10.125, 0.452, 6.382], [8.85, 5.644, 6.922], [4.506, 8.823, 15.434], [0.329, 9.528, 6.471], [1.667, 8.418, 10.132], [4.987, 1.571, 8.348], [7.185, 3.881, 12.278], [2.08, 6.838, 12.577], [9.874, 1.693, 7.353], [9.996, 10.266, 10.714], [8.126, 8.276, 12.309], [2.157, 7.042, 5.574], [6.144, 6.63, 12.201], [6.644, 8.143, 11.724], [2.59, 5.07, 10.799], [8.312, 5.845, 13.552], [5.635, 9.435, 7.764], [4.702, 1.822, 6.755], [6.578, 3.609, 8.65], [3.113, 8.473, 7.626], [1.271, 7.897, 13.496], [1.995, 2.521, 11.092], [1.97, 3.516, 8.661], [2.696, 3.64, 10.084], [10.328, 1.296, 8.838], [8.047, 4.34, 6.458], [5.482, 2.636, 9.464], [7.188, 3.207, 7.18], [5.518, 9.542, 6.151], [3.974, 1.775, 22.522], [0.473, 0.304, 23.915], [3.475, 7.692, 16.876], [7.469, 1.774, 22.526], [5.718, 4.262, 24.292], [5.724, 6.703, 24.342], [0.656, 3.166, 18.655], [5.725, 9.511, 24.288], [10.468, 8.129, 18.574], [5.616, 3.078, 20.727], [7.675, 8.358, 18.561], [3.871, 4.797, 20.349], [5.374, 1.938, 14.11], [0.666, 4.585, 20.263], [0.47, 4.302, 22.334], [0.468, 7.026, 22.529], [0.478, 9.553, 22.33], [6.004, 0.37, 19.732], [2.226, 9.508, 24.286], [7.283, 4.468, 20.123], [3.97, 4.303, 22.336], [5.098, 2.129, 18.993], [0.471, 1.777, 22.528], [7.406, 9.528, 20.221], [2.307, 8.768, 20.551], [3.971, 7.023, 22.532], [9.219, 4.262, 24.29], [2.457, 2.871, 16.682], [7.475, 7.022, 22.523], [2.104, 0.62, 17.339], [7.326, 1.885, 16.576], [9.184, 0.206, 20.268], [2.225, 1.45, 24.338], [3.974, 0.304, 23.913], [6.453, 8.554, 16.89], [9.217, 6.706, 24.349], [6.776, -0.027, 16.543], [5.749, 8.488, 20.752], [10.561, 5.528, 18.363], [3.977, 9.548, 22.331], [7.472, 5.556, 23.919], [9.22, 2.892, 22.817], [2.238, 8.871, 14.327], [9.185, 5.61, 20.505], [7.691, 7.712, 15.656], [2.249, 3.327, 20.758], [7.47, 0.306, 23.917], [9.221, 8.142, 22.814], [2.262, 9.201, 17.295], [2.219, 4.258, 24.29], [9.225, 9.515, 24.282], [5.718, 5.618, 20.23], [8.879, 7.98, 14.143], [2.22, 8.139, 22.814], [9.144, 8.171, 20.68], [8.801, 1.556, 17.89], [4.508, 4.384, 15.433], [5.719, 1.455, 24.344], [5.72, 2.894, 22.817], [5.724, 8.14, 22.815], [2.215, 6.701, 24.344], [7.472, 9.552, 22.334], [0.466, 5.554, 23.92], [4.152, 9.556, 20.001], [3.549, 0.777, 18.955], [2.222, 2.892, 22.814], [3.968, 5.554, 23.922], [0.432, 0.749, 16.32], [9.219, 1.455, 24.344], [7.472, 4.3, 22.335], [10.907, 9.287, 20.086], [0.895, 0.502, 19.118], [7.717, 5.674, 18.38], [7.498, 1.274, 12.716], [5.85, 4.796, 17.141], [1.324, 4.447, 17.154], [3.248, 0.607, 15.601], [2.718, 2.731, 13.849], [8.949, 4.103, 14.669], [2.19, 5.826, 20.099], [6.887, 3.143, 18.521], [3.943, 0.027, 13.195], [9.125, 6.821, 19.018], [9.269, 3.011, 20.588], [10.696, 7.199, 14.458], [7.305, 3.836, 15.888], [5.297, 6.791, 16.85], [5.22, 2.182, 16.877], [10.708, 4.338, 15.758], [2.423, 5.932, 16.893], [4.587, 8.63, 18.325], [4.01, 2.671, 15.348], [1.204, 2.642, 12.825], [9.887, 1.728, 19.292], [0.521, 1.126, 13.726], [9.371, 9.806, 14.658], [5.627, 0.848, 12.552], [4.18, 3.951, 18.589]]}, "run_times": ["melt and quench of 2 cells with the learned potential PET-MAD, 64 runs (170 atoms): 3,289 to 6,056 s each on 4 vCPUs (AMD EPYC, Intel Xeon).", "r²SCAN relaxation, 127 runs (170 atoms): 133 to 1,243 s each on 16 vCPUs (AMD EPYC, Intel Xeon).", "HSE06 single point, 4 runs (170 atoms): 658 to 1,104 s each on 16 vCPUs (AMD EPYC, Intel Xeon)."]}